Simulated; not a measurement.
{"formula": "La5Ga4Al", "space_group": "P4/mmm", "property": "electric field gradients and quadrupole couplings", "method": {"name": "r²SCAN", "program": "dft", "known_error": "In our tests on 74 crystals, 83 quadrupole couplings of various elements lay typically 10% from the measured ones, and within 25% four times in five, though small ones can be far off."}, "notes": ["The gradients are for atoms at rest. Vzz is the tensor's principal value of largest size. A coupling is the size of eQVzz/h, for the isotope's tabulated quadrupole moment Q (Stone, IAEA, INDC(NDS)-0833, 2021). A site's number counts its element's sites in the structure's order."], "caution": "Some of these results are doubtful; see the notes after them.", "structure": {"cell": {"a": 3.776, "c": 18.931}, "sites": [["La", "1a", 0, 0, 0], ["La", "2g", 0, 0, 0.1989], ["La", "2g", 0, 0, 0.3976], ["Ga", "2h", 0.5, 0.5, 0.0994], ["Ga", "2h", 0.5, 0.5, 0.2985], ["Al", "1d", 0.5, 0.5, 0.5]], "relaxed_in": "r²SCAN", "starting_structure": "a calculated one from the Alexandria database"}, "values": {"sites": {"La1": {"Vzz_1e21_V_per_m2": 0.1, "asymmetry": 0.0, "isotope": "139La", "quadrupole_coupling_size_MHz": 0.478, "highest_NQR_line_MHz": 0.103}, "La2": {"Vzz_1e21_V_per_m2": 0.2, "asymmetry": 0.0, "isotope": "139La", "quadrupole_coupling_size_MHz": 0.996, "highest_NQR_line_MHz": 0.213}, "La3": {"Vzz_1e21_V_per_m2": -0.53, "asymmetry": 0.0, "isotope": "139La", "quadrupole_coupling_size_MHz": 2.64, "highest_NQR_line_MHz": 0.567}, "Ga1": {"Vzz_1e21_V_per_m2": null}, "Ga2": {"Vzz_1e21_V_per_m2": null}, "Al": {"Vzz_1e21_V_per_m2": -0.11, "asymmetry": 0.0, "Vzz_axis": "along c", "isotope": "27Al", "quadrupole_coupling_size_MHz": 0.398, "highest_NQR_line_MHz": 0.119}}}, "ground_state": {"method": "r²SCAN", "program": "dft", "energy_above_hull_meV_per_atom": 72, "magnetic_order": "none"}, "notes_on_the_results": {"notes": ["In 10²¹ V/m², Vzz comes out as +0.04 (asymmetry 0.00) at Ga1 and +0.05 (asymmetry 0.00) at Ga2. That isn't given as a value, since it changes much with the k-points.", "At Al, a coarser mesh of k-points changes the gradient by 8%.", "By Löwdin's projections, Al's p orbital along the axis of Vzz holds 0.69 electrons, and the two across it 0.70 each on average. These counts move charge from anions to cations, so they compare only between sites with like neighbours, and to about 0.03 electron. In our tests an imbalance of under 0.2 electron followed the gradient poorly.", "At La1, La2 and La3, a coarser mesh of k-points may change the gradient by up to a quarter, or by 0.04 × 10²¹ V/m² where it is small."]}, "run_times": {"this_property": ["r²SCAN single point with electric field gradients, 2 runs (10 atoms): 11 s (864 k-points) and 17 s (1,350 k-points) on 16 vCPUs (AMD EPYC).", "r²SCAN single point (10 atoms, 324 k-points): 25 s on 4 vCPUs (AMD EPYC).", "Together these used 9.1 vCPU-minutes."]}}